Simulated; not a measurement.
{"formula": "CaGa2As2", "space_group": "R-3m", "property": "point defect", "of": {"defect": "Sn on As's site"}, "method": {"name": "r²SCAN supercell at one k-point, searched from several starting structures in PBEsol, corrected for its size, and set against HSE06's band edges", "program": "VASP 6.6.1, with our DFT code for the band edges and the permittivity, and pydefect 0.10.1 for the correction", "known_error": "Twenty-four acceptors' levels were 0.26 eV from measured ones on average, and mostly too deep; formation energies were 0.5 eV off for Schottky and Frenkel pairs, nearly all in halides, and a like calculation of neutral oxygen vacancies was 0.8 eV off."}, "notes": ["Charges from +1 to −1 were calculated, in a supercell of 50 atoms whose images lie 10.3 Å apart. There, at one mean-value k-point, away from Γ, VASP relaxed eight defect structures with PBEsol, and then, with r²SCAN, the best at each charge that the defect held. A relaxation stops, often at its first step in the second functional, once it is predicted to gain under 4 meV more in the first or 8 meV in the second, and that gain is counted. One that runs out of steps may have up to 50 meV left. The size correction (after Kumagai and Oba) uses a static permittivity of 16.5 to 19.5 by axis, from our DFT code's perturbation theory with r²SCAN. That functional gives this crystal a direct gap of only 0.23 eV, so the permittivity is a rough one, from a coarse k-mesh that avoids the points of high symmetry."], "caution": "Some of these results are doubtful; see the notes after them.", "values": {"host_band_gap_eV": 0.4, "stable_charges": [0, -1], "transition_levels": [{"charges": "0/-1", "above_valence_band_eV": 0.01, "below_conduction_band_eV": 0.39, "kind": "shallow acceptor"}], "formation_energy_with_fermi_level_at_valence_band_top_eV": {"0": 0.44, "-1": 0.45}, "formation_energy_with_fermi_level_in_mid_gap_eV": 0.25, "growth_for_these_energies": {"favours_the_defect": "most", "chemical_potentials_from_elements_at_0_K_eV": {"Sn": 0.0, "As": -0.95}, "in_equilibrium_with": ["elemental Sn", "solid CaGaAs (structure by analogy)", "solid CaGa₄ from the Materials Project"]}}, "structure": {"cell": {"a": 3.987, "c": 24.966}, "sites": [["Ca", "3a", 0, 0, 0], ["Ga", "6c", 0, 0, 0.4513], ["As", "6c", 0, 0, 0.2564]], "relaxed_in": "r²SCAN", "starting_structure": "a calculated one from the Materials Project"}, "ground_state": {"method": "r²SCAN", "program": "our DFT code", "energy_above_hull_meV_per_atom": 0, "magnetic_order": "none"}, "notes_on_the_results": {"notes": ["Aligned by the mean electrostatic potential, HSE06's valence-band top lies 0.09 eV below r²SCAN's, and its conduction-band bottom 0.14 eV above r²SCAN's, whose gap is 0.17 eV with the supercell's settings. Unless it is said below, a deep level stays put while those edges move, so its depth changes by that edge's shift.", "The level (0/−1) is shallow: no deeper state of its hole was found by a search that began in PBEsol, and a hydrogen-like model with a calculated band mass of 0.13 free-electron masses binds it by under 0.01 eV.", "At a charge of −1, it has 3 Ga at 2.59 Å and 3 Ca at 3.07 Å, where As had 3 Ga at 2.52 Å and 3 Ca at 3.00 Å.", "With the Fermi level at the valence-band top, the formation energy is 1.82 eV at a charge of +1. By these runs that charge is never stable, and in a larger cell the defect may not keep it.", "With so narrow a gap in r²SCAN the bands are far from parabolic, so the band mass is rough, and so is a shallow level's depth. Only the nearest neighbours are listed, so longer bonds may be left out.", "Another form of this crystal is 2 meV per atom lower, so this one may be unstable to a distortion that this supercell can't hold.", "The remaining notes are on the crystal's structure and ground state.", "In r²SCAN, a gap as narrow as this crystal's is often half the real one, or less."]}, "run_times": {"this_property": ["Our DFT code, r²SCAN single point (5 atoms, 100 k-points): 5 s on 4 vCPUs (Intel Xeon 6975P-C).", "Our DFT code, HSE06 single point with band energies, 2 runs (5 atoms, 196 k-points, bands at 3 k-points): 32 to 47 s each on 16 vCPUs (AMD EPYC).", "Our DFT code, r²SCAN single point with band energies (5 atoms, 200 k-points, bands at 4 k-points): 8 s on 4 vCPUs (AMD EPYC 9R45).", "Our DFT code, r²SCAN DFPT permittivity and Born charges with their ground state (5 atoms, 100 k-points): 3.2 min on 4 vCPUs (Intel Xeon 6975P-C).", "Our DFT code, r²SCAN DFPT Γ-point phonons with their ground state (5 atoms, 100 k-points): 12 min on 4 vCPUs (AMD EPYC 7R32).", "pydefect, finite-size charge corrections, 8 runs: 2 to 3 s each on 4 vCPUs (AMD EPYC), summing to 23 s.", "Its runs, timed or not, include those on the perfect crystal, and any on an element, but not those behind its hull of competing phases."]}}